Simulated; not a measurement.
{"formula": "ScNi3B2", "space_group": "Imma", "property": "plasma frequency and Fermi velocity", "method": {"name": "r²SCAN", "program": "The DFT code and BoltzTraP2 26.3.1", "known_error": "In our tests on 28 metals, its plasma frequencies missed the measured ones by 13% in the median and were mostly too high, most of all in the magnets Fe and FeSn, at 1.7 and 2.6 times the measured."}, "notes": ["BoltzTraP2 interpolated the bands from 724 irreducible k-points. The sums over the Fermi surface are at 300 K, without spin–orbit coupling. The plasma frequency is Drude's, unscreened. All electrons are taken to have one mean free path λ, which isn't calculated. Correlations that make electrons heavier are left out."], "values": {"plasma_frequency_eV": 3.54, "rms_fermi_velocity_1e5_m_per_s": 2.96, "resistivity_times_mean_free_path_1e-16_ohm_m2": 12.8, "lowest_plasma_frequency_eV": 2.87, "highest_plasma_frequency_eV": 4.23, "resistivity_times_mean_free_path_along_best_axis_1e-16_ohm_m2": 9.57, "resistivity_times_mean_free_path_along_worst_axis_1e-16_ohm_m2": 18.9}, "structure": {"cell": {"a": 6.08, "b": 8.347, "c": 4.798}, "sites": [["Sc", "4e", 0, 0.25, 0.7435], ["Ni", "4c", 0.25, 0.25, 0.25], ["Ni", "8f", 0.292, 0, 0], ["B", "8h", 0, 0.0658, 0.1815]], "relaxed_in": "r²SCAN", "starting_structure": "a calculated one, made by putting other elements into a structure from the Materials Project or the Crystallography Open Database and relaxing it with the learned potential PET-OMat"}, "ground_state": {"method": "r²SCAN", "program": "dft", "energy_above_hull_meV_per_atom": 0, "magnetic_order": "none"}, "notes_on_the_results": {"notes": ["The plasma frequency is 4.23 eV along c, 3.40 along b and 2.87 along a, with a root mean square of 3.54. On their own k-mesh, these sums have 0.56 states per eV and atom at the Fermi level.", "The resistivity times λ is 9.57 × 10⁻¹⁶ Ω m² along c, 13.0 along b and 18.9 along a, with a harmonic mean of 12.8."]}, "run_times": {"this_property": ["r²SCAN single point with band energies, 5 runs (12 atoms, 384 k-points): from 8 s (bands at 106 k-points) to 18 s (bands at 724 k-points) on 16 vCPUs (AMD EPYC), summing to 74 s.", "BoltzTraP2, band interpolation and Boltzmann transport, 3 runs (12 atoms, 6 bands): from 4 s (106 irreducible k-points) to 5 s (724 irreducible k-points) on 4 vCPUs (AMD EPYC), summing to 13 s.", "Together these used 21 vCPU-minutes."]}}